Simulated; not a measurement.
{"formula": "NaCmSe2", "space_group": "R-3m", "property": "refractive index and optical absorption", "method": {"name": "r²SCAN+rVV10 by independent particles, moved to HSE06's gap, without excitons, local fields, phonons or spin–orbit coupling", "program": "dft", "known_error": "We have no test on magnets, and in our tests on 54 other crystals with direct gaps over 1.2 eV, it missed the refractive index measured below the gap by 3% on average."}, "notes": ["Spin–orbit coupling, which is left out, narrows the band gap by an estimated 0.22 eV, and may move the onsets by as much.", "The onsets share the error of HSE06's gap. We have no test on such magnets, and in our tests on four magnetic dioxides of actinides HSE06 missed the measured gap by 0.3 eV on average.", "The remaining notes are on the crystal's structure and ground state.", "Nearly all the compounds of Cm from which the hull is built are copies of like elements' compounds, so a missing competing phase is likelier than usual.", "The gap in r²SCAN+rVV10 is typically 20 to 30% too narrow, by our tests.", "With spin–orbit coupling a gap in r²SCAN+rVV10 is usually too narrow, so it needn't be nearer the real one than the gap without.", "r²SCAN+rVV10 can choose the wrong magnetic order, or give one to a crystal that really has none."], "caution": "Some of these results are doubtful; see the notes after them.", "structure": {"cell": {"a": 4.195, "c": 20.612}, "sites": [["Na", "3a", 0, 0, 0], ["Cm", "3b", 0, 0, 0.5], ["Se", "6c", 0, 0, 0.2458]], "relaxed_in": "r²SCAN+rVV10", "starting_structure": "a guess, made by putting other elements into another crystal's structure, with its cell estimated from like compounds, by learned potentials and a fit to DFT's volumes"}, "values": {"refractive_index_at_long_wavelengths": 2.46, "electronic_permittivity": 6.04, "refractive_index_at_589_nm": 2.66, "refractive_index_at_589_nm_by_polarisation": {"across c": 2.74, "along c": 2.49}, "birefringence_at_long_wavelengths": 0.18, "birefringence_at_589_nm": 0.274, "abbe_number": null, "onset_of_direct_absorption_at_1_per_μm_eV": 2.68, "onset_above_band_gap_eV": 0.06, "onset_of_direct_absorption_at_10_per_μm_eV": 3.03, "direct_absorption_at_589_nm_per_μm": 0, "efficiency_of_an_ideal_solar_cell_0.5_μm_thick_by_direct_absorption_percent": 9.0}, "ground_state": {"method": "r²SCAN+rVV10", "program": "dft", "energy_above_hull_meV_per_atom": 0, "magnetic_order": "antiferromagnetic"}, "notes_on_the_results": {"notes": ["Every transition is moved up by 0.44 eV, which makes the least direct gap 2.62 eV, as in HSE06. That is also its band gap.", "The transition across r²SCAN+rVV10's least direct gap is allowed: its Kane energy 2|p|²/m is 1.11 eV, as a mean over polarisations (1.4 across c and 0.50 along c). That is summed over the 2 transitions within about 0.03 eV of the lowest.", "Some polarisation reaches 1 per μm at 2.63 eV, and at 3.24 eV all of them do, a spread of 0.61 eV. By axis, it is first reached at 2.66 eV across c and 2.75 eV along c.", "Up to 10 eV, the mean ε₂, smoothed by 0.1 eV, has peaks of 8.2 at 3.7 eV, 8.0 at 4.3 eV and 9.0 at 6.8 eV.", "The mean index rises by 0.2252 from 656 to 486 nm, for an Abbe number of 7.4, which doesn't count, since the crystal absorbs at or near those wavelengths.", "Sunlight (AM1.5G) offers 4.8 mA/cm² above the band gap of 2.62 eV, of which a film 500 nm thick on a mirror, with no reflection at its front, absorbs 4.2. With only the radiative loss of a perfect absorber with that gap, a film's efficiency would be 9.0%.", "In a magnet one shift for all transitions is crude, and those within an ion's own shell, which colour many such crystals, are missing. If p, d or f levels of Cm form a band edge, spin–orbit coupling mixes them, which can shrink the spread between polarisations. r²SCAN+rVV10 misplaces the f levels of Cm, so the transitions from or to them are unreliable.", "The order of its spins splits polarisations that the given structure makes alike, so the spread of the onsets is unsure, and the birefringence may owe something to that order."]}, "run_times": {"this_property": ["HSE06 single point with band energies (8 atoms, 45 k-points, bands at 8 k-points, spin-polarised): 4.2 min on 16 vCPUs (Intel Xeon).", "PBEsol+U single point (8 atoms, 12 k-points, spin-polarised): 7 s on 4 vCPUs (Intel Xeon).", "HSE06 single point (8 atoms, 45 k-points, spin-polarised): 75 s on 16 vCPUs (Intel Xeon).", "r²SCAN+rVV10 single point with independent-particle optics, 2 runs (8 atoms, 196 k-points, spin-polarised): 37 s (1 k-point for the optics, 39 empty bands) and 6.2 min (63 empty bands, k·p interpolation between the k-points) on 16 vCPUs.", "Together these used 3.3 vCPU-hours."]}}